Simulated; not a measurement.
{"property": "capture of carriers at a defect's level", "host": "wurtzite GaN", "formula": "GaN", "space_group": "P6_3mc", "defect": "Ca on a site of Ga next to P on a site of N", "symbol": "Ca_Ga–P_N", "level": "(+3/+2)", "method": "Every value is calculated by DFT, and not measured, in our plane-wave PAW DFT code. Each is under its method's name: the screened hybrid HSE06; DD-r²SCAN, which is r²SCAN with a share of 1/ε∞ = 0.184 of unscreened exact exchange; the middle-range hybrid HISS; or plain r²SCAN, whose gap is too narrow. The cell has 156 sites, on r²SCAN's lattice, with one mean-value k-point and smooth cutoffs centred on 480 eV (HSE06 and HISS) and 510 eV (DD-r²SCAN and r²SCAN). Each charge's start came from a search of many sites, shapes and spins in r²SCAN and HSE06, on an earlier build. HSE06 relaxed those starts. To find two states that a downhill path joins, one charge's structure is then given the other charge and relaxed. Each method relaxed both states at those spins, and followed each along the line through the minima, with closed shells kept unpolarised. Lower electronic states were searched for at both minima's structures, and not at the other points. The points take a looser SCF tolerance than the default, which moved a test's energy by under 0.2 meV. Where the carrier leaves its orbital on the defect, the difference of the two curves is extended as a straight line. Levels have Kumagai and Oba's correction (Phys. Rev. B 89, 195205), and count from that method's own band edges. The ions beyond the cell are added, as a second vibration that a point charge displaces, to the relaxation energies, Huang–Rhys factors, light, barriers and cross-sections. Cross-sections follow Alkauskas, Yan and Van de Walle (Phys. Rev. B 90, 075202), on each method's anharmonic curves. All take HSE06's electron–phonon coupling with the bands within 26 meV of the edge, uncorrected for the cell's charge, and a point charge's Sommerfeld factor at HSE06's harmonic mean mass. That analysis is by our own code. There is no spin–orbit coupling, dispersion term, vibrational entropy or narrowing of the gap by vibrations.", "lab_check": {"result": "This kind missed most of the marks that were set before it was compared with measurements. Only its levels passed. The figures are HSE06's, mostly for Si, Ge and GaN, and no gate oxide or silicon nitride was checked.", "levels": "Passed in HSE06 and DD-r²SCAN, and missed in the other two. 55 of 57 were found, and missed by 0.13 eV on average (10% of the gap), and by up to 0.67. DD-r²SCAN's missed by 0.13, HISS's by 0.18 and r²SCAN's by 0.28. Differences within a host missed by 0.14 eV, which is 90% of their mean size, though those over 0.2 eV had the right sign in 93% of pairs. The only three in oxides (Ga₂O₃ and ZnO) were all about 0.4 eV too shallow (34 to 71% of their depth). HSE06's gaps of GaN and AlN are 8% too narrow, and the other hybrids' 5 to 16% too wide. Oxides' gaps may be further off.", "relaxation_energies": "Missed. 20 were too large by 0.17 eV on average (53% of the measured mean), as an offset and not a factor, and the other hybrids' were larger still. In GaN about 0.07 eV of that comes from how the measured ones are defined. Changes within a host were good to 28%, and those over 0.1 eV had the right sign in 96% of pairs. Ten phonon energies were 37% too low, largely as they leave out the ions beyond the cell.", "light": "Missed. All 16 energies were too low, by 0.45 eV on average (17%; DD-r²SCAN's missed by 12% and HISS's by 11%) and by up to 1.3 in ZnO, though changes over 0.2 eV within a host all had the right sign. Ten widths in GaN were within 11% on average, but their order was unreliable.", "cross_sections": "Missed badly. 30 of 44 got a value. The 16 that release under three times their relaxation energy were off by a median factor of 10, and by up to 10⁵. The other 14 were off by a median factor of about 6,000, and by up to 10¹⁰ or more, nearly all too low, as were all 7 at attractive centres.", "barriers": "Missed. The cross-sections' own had a value for only 11, which missed by 0.02 eV on average, or as much as their size. Of the 16 classical barriers on the curves, 8 were under 0.1 eV, and the rest were 0.12 to 2.3 eV. So a high barrier or a small cross-section here doesn't show that the real capture is slow."}, "known_error": "A random sample, of 69 levels of 25 defects, was repeated in HSE06 in a cell about twice as large, at one k-point. In gaps over 2 eV the levels moved by 0.3% of the gap on average, the relaxation energies by 1.5% of their mean and the barriers by 5% of theirs. In narrower gaps those were 1.3%, 7% and 27%, the last mostly in a few cases. Cross-sections typically moved under twofold, but at worst by over 10⁵ (in Ge). By the later, fuller set of those repeats, about one in nine distances between the minima, and one in seven Huang–Rhys factors, moved by 10% or more. Searching 26 crossings in all coordinates changed their barriers by about 20% of their mean, and lowered 5 by over 0.1 eV. In a small cell, VASP's HSE06 repeated 172 sums of the two relaxation energies to 0.3% of their mean in the wider gaps, and to 0.5% in the narrower. In one more it ended in another electronic state, and was 55% higher. A barrier that rests on an extended curve is rough. Searching 61 defects again, with three times the random moves, found a lower state at 7 of their 183 stable charges (4%).", "definitions": "Q is the mass-weighted distance along the straight line from the higher charge's minimum (x = 0) to the lower's (x = 1). A charge's relaxation energy is its energy at the other's structure above its own minimum. Its phonon energy is from the cell's curvature along Q about that minimum, and its Huang–Rhys factor counts the phonons in its relaxation. A barrier on the curves is the least classical energy at which the two states meet, with the carrier at its band's edge. Tunnelling or a crossing off the line can make a real activation energy far lower, and a repulsive centre's field adds to it. Marcus's is (released − λ)²/4λ, for the mean relaxation energy λ, where the two are within twofold. A capture is inverted if it releases more than the final charge's relaxation energy. Light's energies are vertical ones, between the level and that band's edge. They're given where they lie in the gap and both charges keep the carrier on the defect, and don't show that it glows. A width is at half height, for a Gaussian. It takes one vibration along the line for all those in the cell, and so is narrower than they would give wherever soft and stiff ones both take part. A cross-section is for direct capture by many phonons alone, into one final structure, and is the coefficient over √(3kT/m), with the density-of-states mass. It leaves out capture through excited or hydrogen-like states, other vibrations, Auger capture and light, so a real one can be far larger. The carrier is taken to be in its band, though many oxides trap holes by themselves. A host's atom between the sites, with an empty site beside it, has sometimes just swung aside by about 1 Å, with its bonds whole. A small v is a vacancy.", "notes_with_values_in_HSE06_unless_they_name_another_method": ["Some of these results are doubtful; see the notes after them."], "band_gap_eV": {"HSE06": 3.21, "DD-r²SCAN": 3.69, "HISS": 4.06, "r²SCAN": 2.36}, "level_above_valence_band_eV": {"HSE06": 0.14, "DD-r²SCAN": 0.28, "HISS": 0.35, "r²SCAN": -0.28}, "distance_between_the_minima_u½Å": {"HSE06": 2.12, "DD-r²SCAN": 2.04, "HISS": 2.15, "r²SCAN": 1.93}, "longest_move_of_an_atom_Å": {"HSE06": 0.12, "DD-r²SCAN": 0.12, "HISS": 0.14, "r²SCAN": 0.12}, "part_of_each_relaxation_energy_from_ions_beyond_the_cell_eV": 0.14, "states": [{"charge": 3, "net_spin_μB": 0, "structure_in_HSE06": "One Ca lies between the sites, with 6 N at 2.16 to 2.66 Å, 3 Ga at 2.55 to 2.78 Å and 1 P at 2.79 Å. One P lies 0.85 Å from a 4-fold site of N, with 1 N at 1.62 Å and 2 Ga at 2.32 to 2.35 Å. A 4-fold site of Ga is empty, 1.38 Å from the Ca and 1.50 Å from the P. Those two atoms are 2.79 Å apart. Of the host's other atoms, these have drawn apart: N–Ga from 1.95 to 3.49 Å.", "relaxation_energy_eV": {"HSE06": 0.53, "DD-r²SCAN": 0.52, "HISS": 0.64, "r²SCAN": 0.4}, "phonon_energy_meV": {"HSE06": 28, "DD-r²SCAN": 29, "HISS": 31, "r²SCAN": 25}, "Huang_Rhys_factor": {"HSE06": 15.0, "DD-r²SCAN": 15.0, "HISS": 17.0, "r²SCAN": 12.0}}, {"charge": 2, "net_spin_μB": 1, "structure_in_HSE06": "One Ca lies between the sites, with 6 N at 2.16 to 2.69 Å, 3 Ga at 2.56 to 2.80 Å and 1 P at 2.73 Å. One P lies 0.76 Å from a 4-fold site of N, with 1 N at 1.70 Å, 2 Ga at 2.28 to 2.30 Å and 1 Ca at 2.73 Å. A 4-fold site of Ga is empty, 1.29 Å from the Ca and 1.49 Å from the P. Those two atoms are 2.73 Å apart. Of the host's other atoms, these have drawn apart: N–Ga from 1.95 to 3.39 Å.", "relaxation_energy_eV": {"HSE06": 0.59, "DD-r²SCAN": 0.59, "HISS": 0.71, "r²SCAN": 0.47}, "phonon_energy_meV": {"HSE06": 28, "DD-r²SCAN": 29, "HISS": 32, "r²SCAN": 26}, "Huang_Rhys_factor": {"HSE06": 17.0, "DD-r²SCAN": 17.0, "HISS": 20.0, "r²SCAN": 14.0}}], "electron_capture": {"reaction": "Ca_Ga–P_N(+3) + e⁻ → Ca_Ga–P_N(+2)", "centre": "attractive", "energy_released_eV": {"HSE06": 3.07, "DD-r²SCAN": 3.41, "HISS": 3.71, "r²SCAN": 2.64}, "barrier_rests_on_an_extended_curve_in": "HSE06 and r²SCAN", "barrier_on_the_curves_eV": {"DD-r²SCAN": "over 2.5", "HISS": "over 2.5"}, "Marcus's_barrier_eV": {"HSE06": "over 2.5", "DD-r²SCAN": "over 2.5", "HISS": "over 2.5", "r²SCAN": "over 2.5"}, "emitted_light_eV": {"HSE06": 2.48, "DD-r²SCAN": 2.82, "HISS": 3.0, "r²SCAN": 2.18}, "its_width_at_0_K_eV": {"HSE06": 0.39, "DD-r²SCAN": 0.39, "HISS": 0.42, "r²SCAN": 0.35}, "doubts_on_the_cross_section": "In HSE06 the capture releases over three times its relaxation energy, where one vibration gives far too little, and other routes usually take over. The coupling along the line is very weak, as it is where symmetry forbids it, so other vibrations, or a band just past the edge, may carry the capture. An attractive centre often captures much faster through its hydrogen-like states.", "direct_multiphonon_cross_section_at_300_K_cm²": {"HSE06": "under 1e-24", "DD-r²SCAN": "under 1e-24", "HISS": "under 1e-24", "r²SCAN": "under 1e-24"}, "in_HSE06": {"coupling_eV_per_u½Å": 0.0024, "coupling_taken_at": "Ca_Ga–P_N(+2)", "Sommerfeld_factor_at_300_K": 22.0}}, "hole_capture": {"reaction": "Ca_Ga–P_N(+2) + h⁺ → Ca_Ga–P_N(+3)", "centre": "repulsive", "energy_released_eV": {"HSE06": 0.14, "DD-r²SCAN": 0.28, "HISS": 0.35, "r²SCAN": -0.28}, "barrier_on_the_curves_eV": {"HSE06": 0.08, "DD-r²SCAN": 0.03, "HISS": 0.04}, "Marcus's_barrier_eV": {"HSE06": 0.08, "DD-r²SCAN": 0.03, "HISS": 0.04, "r²SCAN": 0.29}, "absorbed_light_that_frees_the_carrier_eV": {"HSE06": 0.73, "DD-r²SCAN": 0.87, "HISS": 1.06, "r²SCAN": 0.19}, "doubts_on_the_cross_section": "A point charge overstates the repulsion of so heavy or weakly screened a carrier.", "direct_multiphonon_cross_section_at_300_K_cm²": {"HSE06": 2.5e-20, "DD-r²SCAN": 1.7e-19, "HISS": 1.4e-19}, "its_range_among_the_hybrids_in_decades": 0.8, "in_HSE06": {"coupling_eV_per_u½Å": 0.024, "coupling_taken_at": "Ca_Ga–P_N(+3)", "Sommerfeld_factor_at_300_K": 7.2e-05, "coefficient_at_300_K_cm³_per_s": 2.6e-13, "cross_section_cm²": {"150 K": 4.7e-22, "450 K": 1.6e-19}, "its_activation_energy_near_300_K_eV": 0.13}}, "agreement_between_methods": {"the_level_lies": {"in the gap's lower half": "HSE06, DD-r²SCAN and HISS", "outside the gap": "r²SCAN"}, "the_lower_barrier_on_the_curves_is": {"the hole's": "HSE06, DD-r²SCAN, HISS and r²SCAN"}, "the_electron's_capture_is": {"inverted": "HSE06, DD-r²SCAN, HISS and r²SCAN"}, "the_hole's_capture_is": {"not inverted": "HSE06, DD-r²SCAN, HISS and r²SCAN"}, "range_of_λ_among_the_hybrids_as_percent_of_its_mean": 20}, "atoms_in_HSE06": {"orbital_that_takes_the_carrier": "By Löwdin's projections at x = 0.5 and one k-point, which can make like atoms differ, it has 41% on P1 (mostly p), 16% on N1 (mostly p), 6% on N2 (mostly p) and 5% on N6 (mostly p), and 4% on the half of the atoms that is furthest from the defect.", "bonds_and_near_distances_that_change_most_Å_from_+3_to_+2": ["N5–Ca1 2.603 → 2.690", "N1–P1 1.617 → 1.697", "N4–Ca1 2.527 → 2.605", "Ga3–Ga5 2.720 → 2.774", "Ca1–P1 2.785 → 2.731", "Ga2–P1 2.351 → 2.296"], "columns": "atom | place at x = 0, in Å from the defect's middle | move to x = 1, in Å | moments at x = 0 and 1, in μB | Bader charges likewise", "nearest_atoms": ["Ca1 | -1.05 0.71 0.54 | 0.12 0.01 0.02 | 0.00 0.04 | 1.41 1.41", "P1 | 0.91 -0.88 -0.64 | 0.08 0.05 0.03 | 0.00 0.40 | 0.60 0.20", "N1 | -0.69 -1.07 -0.80 | 0.01 0.03 0.02 | 0.00 0.15 | -1.83 -1.81", "N2 | 0.17 0.13 2.23 | -0.03 0.03 0.12 | 0.00 0.04 | -1.65 -1.70", "N3 | 0.11 2.20 -0.61 | -0.01 0.07 -0.02 | 0.00 0.03 | -1.67 -1.70", "Ga1 | 1.71 -2.86 0.27 | 0.00 0.03 -0.04 | 0.00 0.04 | 1.53 1.52", "Ga2 | 1.72 -0.63 -2.83 | 0.00 -0.05 0.05 | 0.00 0.04 | 1.55 1.53", "N4 | -3.02 0.17 2.02 | 0.01 0.00 0.00 | 0.00 0.00 | -1.69 -1.69", "N5 | -3.03 2.03 -0.52 | 0.01 0.00 -0.01 | 0.00 0.00 | -1.68 -1.68", "Ga3 | -3.67 0.42 0.25 | 0.08 -0.03 -0.02 | 0.00 0.00 | 1.56 1.56", "Ga4 | 3.59 0.35 0.22 | -0.10 -0.03 -0.02 | 0.00 0.03 | 1.60 1.60", "N6 | 1.72 -2.55 -3.11 | 0.01 -0.04 -0.06 | 0.00 0.05 | -1.63 -1.66", "Ga5 | -6.37 0.16 0.12 | 0.02 0.00 -0.01 | 0.00 0.00 | 1.67 1.68"]}, "curves_in_HSE06": {"columns": "x | Q in u½Å | the cell's energy in eV above its own minimum, of Ca_Ga–P_N(+3) | of Ca_Ga–P_N(+2). Brackets mark a point that the curve leaves out, as one charge's electrons are changing their state there or before it, and a dash one that wasn't obtained.", "points": ["-2.31 | -4.89 | 2.616 | (5.242)", "-1.73 | -3.66 | 1.414 | 3.531", "-1.16 | -2.46 | 0.615 | 2.174", "-0.59 | -1.24 | 0.150 | 1.147", "0.00 | 0.00 | 0.000 | 0.446", "0.25 | 0.53 | 0.026 | 0.249", "0.50 | 1.06 | 0.100 | 0.110", "0.75 | 1.59 | 0.221 | 0.027", "1.00 | 2.12 | 0.384 | 0.000", "1.57 | 3.31 | 0.887 | 0.135", "2.20 | 4.65 | (1.584) | 0.588", "2.87 | 6.08 | (2.320) | 1.358", "3.82 | 8.09 | – | 2.607"]}, "host_crystal": {"primitive_cell_Å": ["3.1839 0.0000 0.0000", "-1.5920 2.7574 0.0000", "0.0000 0.0000 5.1846"], "supercell_matrix": [[3, -1, 1], [-2, -3, 2], [1, -2, -2]], "nearest_image_Å": 12.6, "means_over_directions_in_r²SCAN": {"optical_permittivity": 5.43, "static_permittivity": 9.95, "mean_longitudinal_optical_phonon_meV": 91}, "masses_of_one_band_and_valley_in_HSE06": {"electron": {"density_of_states": 0.2, "harmonic_mean": 0.2}, "hole": {"density_of_states": 1.4, "harmonic_mean": 0.51}}}, "notes_on_the_results": {"notes_with_values_in_HSE06_unless_they_name_another_method": ["This Ca_Ga–P_N(+3) lies 0.40 eV above the lowest that was found at that charge, and so is metastable. The level between the two charges' lowest states is at 0.54 eV from the valence band's edge.", "In Ca_Ga–P_N(+3), Ca has left its site.", "Ca_Ga–P_N(+3) is never the lowest charge (a negative U), by at least 0.26 eV: +5 and +1 are equal at 0.49 eV from the valence band's edge.", "The search for starts, in HSE06 or r²SCAN, met a state well under its own lowest Ca_Ga–P_N(+3), at this charge or another, in which the host had rearranged further or another defect had formed. That state wasn't taken as a start.", "In Ca_Ga–P_N(+2), Ca has left its site.", "Ca_Ga–P_N(+2) is never the lowest charge (a negative U), by at least 0.31 eV: +5 and +1 are equal at 0.49 eV from the valence band's edge.", "In r²SCAN the level lies outside the gap, so one of the two charges would give up its carrier to a band."]}, "run_times": ["HSE06 relaxation and search for lower electronic states in our DFT code, 4 runs (156 atoms): 23 to 48 s each on one H100.", "HSE06 in our DFT code: both charges' relaxations, the points of both curves, and the searches for lower electronic states (156 atoms): 210 s on one H100.", "HSE06 relaxation of the perfect supercell, and band edges in the primitive cell, in our DFT code (156 atoms): 19 s on one H200.", "HSE06 electron–phonon couplings with the band edges in our DFT code (156 atoms): 124 s on one H100.", "DD-r²SCAN in our DFT code: both charges' relaxations, the points of both curves, and the searches for lower electronic states (156 atoms): 304 s on one H100.", "DD-r²SCAN relaxation of the perfect supercell, and band edges in the primitive cell, in our DFT code (156 atoms): 17 s on one H200.", "HISS in our DFT code: both charges' relaxations, the points of both curves, and the searches for lower electronic states (156 atoms): 243 s on one H100.", "HISS relaxation of the perfect supercell, and band edges in the primitive cell, in our DFT code (156 atoms): 28 s on one H200.", "r²SCAN in our DFT code: both charges' relaxations, the points of both curves, and the searches for lower electronic states (156 atoms): 1,068 s on 32 vCPUs (Intel Xeon 6975P-C).", "r²SCAN relaxation of the perfect supercell, and band edges in the primitive cell, in our DFT code (156 atoms): 12 s on one H200."]}